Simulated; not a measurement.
{"formula": "Zr2TiN", "space_group": "Immm", "property": "plasma frequency and Fermi velocity", "method": {"name": "r²SCAN", "program": "The DFT code and BoltzTraP2 26.3.1", "known_error": "In our tests on 28 metals, its plasma frequencies missed the measured ones by 13% in the median and were mostly too high, most of all in the magnets Fe and FeSn, at 1.7 and 2.6 times the measured."}, "notes": ["BoltzTraP2 interpolated the bands from 454 irreducible k-points. The sums over the Fermi surface are at 300 K, without spin–orbit coupling. The plasma frequency is Drude's, unscreened. All electrons are taken to have one mean free path λ, which isn't calculated. Correlations that make electrons heavier are left out."], "structure": {"cell": {"a": 3.326, "b": 4.084, "c": 9.965}, "sites": [["Zr", "4i", 0, 0, 0.3471], ["Ti", "2a", 0, 0, 0], ["N", "2d", 0.5, 0, 0.5]], "relaxed_in": "r²SCAN", "starting_structure": "a calculated one from the Alexandria database"}, "values": {"plasma_frequency_eV": 3.52, "rms_fermi_velocity_1e5_m_per_s": 3.73, "resistivity_times_mean_free_path_1e-16_ohm_m2": 16.1, "lowest_plasma_frequency_eV": 2.72, "highest_plasma_frequency_eV": 4.56, "resistivity_times_mean_free_path_along_best_axis_1e-16_ohm_m2": 9.69, "resistivity_times_mean_free_path_along_worst_axis_1e-16_ohm_m2": 24.9}, "ground_state": {"method": "r²SCAN", "program": "dft", "energy_above_hull_meV_per_atom": 31, "magnetic_order": "none"}, "notes_on_the_results": {"notes": ["The plasma frequency is 4.56 eV along a, 2.99 along c and 2.72 along b, with a root mean square of 3.52.", "The resistivity times λ is 9.69 × 10⁻¹⁶ Ω m² along a, 23.0 along c and 24.9 along b, with a harmonic mean of 16.1."]}, "run_times": {"this_property": ["r²SCAN single point with band energies, 3 runs (4 atoms, 648 k-points): from 8 s (bands at 192 k-points) to 13 s (bands at 320 k-points) on 4 vCPUs (AMD EPYC), summing to 34 s.", "BoltzTraP2, band interpolation and Boltzmann transport, 2 runs (4 atoms, 4 bands): 4 s (192 irreducible k-points) and 4 s (454 irreducible k-points) on 4 vCPUs (Intel Xeon).", "Together these used 2.8 vCPU-minutes."]}}